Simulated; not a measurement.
{"formula": "CoSb(PO4)2", "space_group": "P-1", "property": "Bader charges", "method": {"name": "r²SCAN+U (U = 2.3 eV on Co), with Bader's analysis of the density", "program": "our DFT code", "known_error": "In our tests on over 100 crystals, our DFT code's and VASP's mean charges of an element differed by 0.01 e in the median, and by about 0.3 e at most, in perchlorates, where our DFT code's match a calculation with all the electrons."}, "notes": ["Sites are numbered by element in the order of the structure's list, and are given only where an element's atoms differ by 0.05 e or more.", "A Bader charge is not an oxidation state: in a salt it's usually smaller, and in an alloy it also counts how the atoms share the space.", "Our own script averages the atoms' charges, and gives any maximum of the density on a bond between two like atoms of a non-metal or metalloid to those atoms.", "The values leave out spin–orbit coupling.", "The remaining notes are on the crystal's structure and ground state.", "In our tests on oxides, the gap in r²SCAN with a U missed measured ones by 0.5 eV on average, and was about as often too wide as too narrow.", "r²SCAN+U can choose the wrong magnetic order, or give one to a crystal that really has none."], "caution": "The crystal's structure or ground state is in some doubt; see the notes after the results.", "values": {"mean_charges_e": {"Co": 1.49, "Sb": 2.65, "P": 3.87, "O": -1.49}, "charges_of_unlike_sites_e": {"Sb1": 2.13, "Sb2": 3.17, "O1": -1.51, "O2": -1.52, "O3": -1.48, "O4": -1.51, "O5": -1.47, "O6": -1.49, "O7": -1.45, "O8": -1.44, "O9": -1.43, "O10": -1.43, "O11": -1.52, "O12": -1.5, "O13": -1.45, "O14": -1.5, "O15": -1.52, "O16": -1.54}, "mean_basin_volumes_Å3": {"Co": 10.8, "Sb": 12.7, "P": 2.8, "O": 14.9}}, "structure": {"cell": {"a": 4.863, "b": 9.871, "c": 12.564, "alpha": 89.55, "beta": 89.64, "gamma": 82.71}, "sites": [["Co", "2i", 0.1541, 0.2946, 0.115], ["Co", "2i", 0.1046, 0.2787, 0.6722], ["Sb", "2i", 0.2779, 0.824, 0.1054], ["Sb", "2i", 0.438, 0.7942, 0.6251], ["P", "2i", 0.0967, 0.3954, 0.369], ["P", "2i", 0.1873, 0.3963, 0.8815], ["P", "2i", 0.2765, 0.9205, 0.8576], ["P", "2i", 0.3548, 0.9103, 0.3888], ["O", "2i", 0.0941, 0.5457, 0.3683], ["O", "2i", 0.1403, 0.5499, 0.8766], ["O", "2i", 0.1079, 0.6537, 0.1201], ["O", "2i", 0.1957, 0.8427, 0.3052], ["O", "2i", 0.2001, 0.6436, 0.6264], ["O", "2i", 0.1307, 0.8296, 0.9364], ["O", "2i", 0.2751, 0.3184, 0.2745], ["O", "2i", 0.2836, 0.3265, 0.4611], ["O", "2i", 0.2064, 0.8695, 0.7422], ["O", "2i", 0.2337, 0.871, 0.5007], ["O", "2i", 0.1501, 0.0691, 0.8686], ["O", "2i", 0.3503, 0.3353, 0.9797], ["O", "2i", 0.2976, 0.0692, 0.3757], ["O", "2i", 0.3505, 0.3317, 0.7854], ["O", "2i", 0.3369, 0.1256, 0.6131], ["O", "2i", 0.4142, 0.1021, 0.1259]], "relaxed_in": "r²SCAN+U (U = 2.3 eV on Co)", "starting_structure": "a calculated one from the Materials Project"}, "ground_state": {"method": "r²SCAN+U", "program": "our DFT code", "energy_above_hull_meV_per_atom": 60, "magnetic_order": "ferrimagnetic", "kind_of_order_is_decided_in_this_method": false}, "notes_on_the_results": {"notes": ["The remaining notes are on the crystal's structure and ground state.", "The crystal's relaxation moved far from the starting structure.", "The magnetic order is undecided, since the lowest states are too close to rank with confidence."]}, "run_times": {"this_property": ["Our DFT code, r²SCAN+U single point with Bader charges (48 atoms, 64 k-points, spin-polarised): 2.9 min on 16 vCPUs (AMD EPYC)."]}}